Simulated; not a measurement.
{"step": "SiCl2I* → SiClI* + Cl*", "face": "PtSi(011)", "about": "Part of a network of reactions for the thermal atomic layer deposition of PtSi on itself. The slab was cut from the crystal at rev-vdW-DF2's lattice (a = 5.657, b = 3.626, c = 5.967 Å), and is 8.2 Å thick, with its lowest 50% of atoms held and Si outermost. In rev-vdW-DF2 it had the lowest surface energy of 37 endings of 9 low-index faces that aren't polar, each in its smallest cell, at chemical potentials midway between those of the film's equilibria with its two neighbouring solids. In rev-vdW-DF2's tests of this slab with Cl, CO and an adatom, a finer k-mesh than the energies' moved an energy of adsorption by up to 0.02 eV (1.4%), and more held layers by 0.11 eV (9.7%), where the percentages are of those energies' mean size.", "method": "Plane-wave PAW DFT in our DFT code. rev-vdW-DF2 made the structures and vibrations, from starts that learned potentials proposed, and r²SCAN+rVV10, optB88-vdW and RPBE are single points on those structures. optB88-vdW is close kin to rev-vdW-DF2, so their agreement shows little, and RPBE has no dispersion, so it binds large fragments too weakly. A star marks what is adsorbed. Each fragment is alone in its cell on a clean face, where a film that grows is crowded and rough. Energies are electronic, with no zero-point energy unless they say so. The slab is Pt48Si48, with its lowest 48 atoms held, in a cell of 1.58 nm² by 25 Å, with a dipole correction. Its k-mesh is 2×2 shifted for structures and 2×2 shifted for energies, which are extrapolated from a Gaussian smearing of 0.2 eV. Each energy had a search for lower electronic states. rev-vdW-DF2's also tested for a magnet, and the other methods have spin only where it found one. Wavenumbers are with the slab held still, so by the reduced mass the stretch of a bond to one of its atoms is too low, by up to about half where that atom is much the lighter. Reactants and products are each at their lowest found, and apart, from runs that aren't among those timed here. Atoms count as bonded within 1.22 times the sum of their covalent radii plus 0.1 Å, and hollows of different stacking aren't told apart.", "search": "The learned potential PET-MAD began 18 scans and 40 guesses with the bonds half made, and refined the lowest, which it also tried at 24 other places. Another learned potential climbed from 32 copies of the lowest tops. DFT tried 4 of the lowest paths, and a lower one may exist. Moves between sites and conformers are taken to be faster than the step. One calculator jumped between all these structures, which is the likely cause of any warning on its trajectory's energy.", "known_errors": ["Against 15 barriers of small molecules on Ru, Rh, Ir and NiAl, derived from measurements (three are those of functionals that match molecular beams, one of them RPBE), the mean absolute error was 0.41 eV (46% of the mean size) in rev-vdW-DF2, 0.50 (55%) in r²SCAN+rVV10, 0.35 (39%) in optB88-vdW and 0.16 (18%) in RPBE. On average rev-vdW-DF2 put the 7 from the gas 0.56 eV (77%) too low, the 5 splittings on the surface 0.29 eV (31%) too low and the 3 recombinations 0.28 eV (22%) too high. In rev-vdW-DF2, 29 differences between them of over 0.2 eV (0.87 on average) were 58% off, and 86% had the right sign. So rev-vdW-DF2 missed our pass mark (0.2 eV and 25%, with differences under 50% off and 85% right in sign). RPBE met it. Trends between faces are barely tested. No measured case had a halogen, a precursor or a large ligand, or was on Mo or a silicide.", "A random 162 steps were searched again on PET-MAD alone, about three times as hard and from another seed. In rev-vdW-DF2 its top was over 0.1 eV lower (about 14% of a typical barrier) in 24, and that much higher in 11. Only 10 of the lower ones were converged saddles that lead to the products, and those were at most 0.5 eV lower.", "As a test of the program alone, VASP made r²SCAN+rVV10 single points on the same structures for 1099 steps of smaller fragments without spin. Its barriers differed from our DFT code's by a mean 0.004 eV (0.6% of their mean size), and by at most 0.03."], "outcome": "The top is a saddle that was converged on DFT's forces, with a negative curvature along its mode. DFT relaxations from its two sides gave the structures before and after it. Those could stop at 0.05 eV/Å, so either may be a shelf and no true minimum.", "top_above_the_reactants_eV": {"rev-vdW-DF2": 0.33, "r²SCAN+rVV10": 0.45, "optB88-vdW": 0.37, "RPBE": 0.66, "range": "0.33 eV, 73% of their mean size (0.12 eV without RPBE)"}, "reaction_energy_eV": {"rev-vdW-DF2": -0.41, "r²SCAN+rVV10": -0.38, "optB88-vdW": -0.37, "RPBE": -0.2, "range": "0.21 eV, 62% of their mean size (0.04 eV without RPBE)", "signs": "agree"}, "rates": {"about": "By transition-state theory, at kT/h over the highest in free energy of the top and the two sides, with no tunnelling, diffusion or count of equivalent paths. Where two fragments meet, a constant is per site, and is to be multiplied by both coverages. The adsorbate's atoms vibrate harmonically on a rigid slab, with imaginary modes and those under 50 cm⁻¹ raised to that, which understates the entropy of what is loosely bound.", "°C": [200, 300, 400], "forward": {"rev-vdW-DF2_zero_point_change_to_the_top_eV": -0.02, "rev-vdW-DF2_prefactor_over_the_top_at_300_°C_per_s": "3.2e+12", "log10_rate_constant_per_s": {"rev-vdW-DF2": [9.3, 9.9, 10.3], "r²SCAN+rVV10": [7.9, 8.7, 9.3], "optB88-vdW": [8.8, 9.5, 9.9], "RPBE": [5.7, 6.9, 7.8], "range": [3.6, 3.0, 2.5], "range_without_RPBE": [1.4, 1.2, 1.0]}}, "backward": {"rev-vdW-DF2_zero_point_change_to_the_top_eV": -0.01, "rev-vdW-DF2_prefactor_over_the_top_at_300_°C_per_s": "2.7e+12", "log10_rate_constant_per_s": {"rev-vdW-DF2": [4.6, 6.0, 7.0], "r²SCAN+rVV10": [3.6, 5.2, 6.3], "optB88-vdW": [4.6, 6.0, 7.0], "RPBE": [3.4, 5.0, 6.1], "range": [1.2, 1.0, 0.9], "range_without_RPBE": [1.0, 0.8, 0.7]}}}, "in_rev-vdW-DF2": {"apart": {"SiCl2I*": "Si to 1 Si", "Cl*": "Cl to 1 Si", "SiClI*": "Si to 2 Pt and 1 Si"}, "along_the_path": {"before": {"eV_against_the_top_on_the_structures_mesh": -0.01, "parting_Cl1–Si2_Å": 2.43, "bonded": "Cl to 1 Si; Si to 1 Pt"}, "top": {"eV_against_the_top_on_the_structures_mesh": 0.0, "parting_Cl1–Si2_Å": 2.63, "bonded": "Cl to 1 Si; Si to 1 Pt"}, "after": {"eV_against_the_top_on_the_structures_mesh": -0.68, "parting_Cl1–Si2_Å": 4.11, "bonded": "Cl to 1 Si; Si to 1 Pt and 1 Si; I to 1 Si"}}, "at_the_top": {"bonds_to_the_slab_Å": {"Cl1–Si(s)": [2.19], "Si2–Pt(s)": [2.37]}, "own_bonds_Å": {"Cl1–Si2": 2.63, "Si2–Cl3": 2.08, "Si2–I4": 2.5}, "bader_charge_e": -0.28, "bader_charges_e": {"Cl1": -0.68, "Si2": 1.51, "Cl3": -0.72, "I4": -0.38}, "work_function_eV": {"clean": 5.07, "with_it": 5.01}, "d_band_centre_of_the_bonded_atoms_when_clean_eV": -3.52, "largest_move_of_a_slab_atom_Å": 0.2, "wavenumbers_cm-1": "61i 27 31 66 69 102 114 135 180 265 364 505", "structure_Å": "Cl1 0.00 0.00 1.84; Si2 2.60 0.11 1.48; Cl3 2.69 1.97 2.41; I4 3.17 -1.52 3.28; Si(s) -0.76 0.40 -0.17; Pt(s) 3.19 -0.38 -0.76"}}, "run_times": ["a search for a fragment's poses with the learned potential PET-MAD (100 atoms): 547 s on 16 vCPUs (AMD EPYC).", "a search for a step's saddles with the learned potential PET-MAD (100 atoms): 841 s on 16 vCPUs (AMD EPYC).", "rev-vdW-DF2 search for a saddle and its ends in our DFT code, with the learned potential PET-MAD choosing the steps, 2 runs (100 atoms): 583 to 1,344 s each on 16 vCPUs (AMD EPYC, Intel Xeon).", "rev-vdW-DF2 relaxation of a slab in our DFT code (96 atoms): 43 s on 16 vCPUs (AMD EPYC).", "rev-vdW-DF2 single point on a slab in our DFT code, with a search for lower electronic states, 3 runs (96 to 100 atoms): 25 to 390 s each on 16 vCPUs (AMD EPYC, Intel Xeon).", "r²SCAN+rVV10 single point on a slab in our DFT code, with a search for lower electronic states, 2 runs (96 to 100 atoms): 137 to 158 s each on 16 vCPUs (AMD EPYC).", "optB88-vdW single point on a slab in our DFT code, with a search for lower electronic states, 2 runs (96 to 100 atoms): 42 to 51 s each on 16 vCPUs (AMD EPYC).", "RPBE single point on a slab in our DFT code, with a search for lower electronic states, 2 runs (96 to 100 atoms): 25 to 114 s each on 16 vCPUs (AMD EPYC, Intel Xeon).", "searches for saddles and their ends with a learned potential, and not DFT (100 atoms): 19 s on one shared H100.", "rev-vdW-DF2 force constants of an adsorbate by finite differences in our DFT code (100 atoms): 649 s on 16 vCPUs (Intel Xeon)."]}